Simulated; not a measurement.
{"formula": "Sc2Ni3Rh", "space_group": "R-3m", "property": "orbital make-up of the electronic states", "method": {"name": "r²SCAN, with Löwdin's projections of the states", "program": "our DFT code", "known_error": "In our tests on 61 crystals, our DFT code and VASP agreed within 0.05 eV on a centre and 1 point on a share nine times in ten, but another choice of orbitals often changes a share by 10 to 60% of itself, and typically moves a centre by 0.1 eV, or by 0.3 for an early metal's d and 0.7 for a metal's p."}, "notes": ["Our DFT code projects the states on free atoms' orbitals, made orthogonal by Löwdin's method, and our own script averages over energy, so counts and shares are approximate.", "A shell's centre is the mean energy of the middle 80% of its filled states, over all its element's atoms, and its marks are the means around their 10% and 90% points. Its count includes its share of the bonds, so a formally empty shell has one too.", "Energies are from the Fermi level, and states are counted down to −12 eV, or −17 for Sc 3d. A shell may have gaps between its marks, so its centre is a mean and needn't be a level. Weight in a distant band can pull a mark far out, and the centre too.", "Densities of states are of both spins, and are converged to about 5%, except beside narrow peaks and in dips. Those at the Fermi level are averaged over about 0.1 eV, so beside a steep edge they take in its tail.", "The rest of the states lies in shells that aren't named, such as most elements' outer s, or in no orbital, as between the atoms. Most metals' empty p shells aren't projected on, so their neighbours' counts and shares take in part of that weight.", "The d shell of Sc is wide enough to take in part of the neighbours' states, so its weight in the filled states and at the Fermi level can be too high."], "values": {"filled_shells": {"Sc 3d": {"electrons_per_atom": 1.9, "centre_eV": -2.35, "lower_mark_eV": -4.4, "upper_mark_eV": -0.4}, "Ni 3d": {"electrons_per_atom": 8.8, "centre_eV": -1.98, "lower_mark_eV": -3.6, "upper_mark_eV": -0.7}, "Rh 4d": {"electrons_per_atom": 8.4, "centre_eV": -3.0, "lower_mark_eV": -4.4, "upper_mark_eV": -0.9}}, "states_at_the_fermi_level_per_eV_per_atom": 0.92, "mean_states_per_eV_per_atom_in_ranges_from_the_fermi_level": {"−1.5 to 0 eV": 1.45, "−0.3 to 0 eV": 1.09, "0 to 0.3 eV": 0.62, "0 to 1.5 eV": 0.86}, "shares_at_the_fermi_level_percent": {"Ni 3d": 52, "Sc 3d": 18, "Rh 4d": 14, "the rest": 16}, "states_at_the_fermi_level_per_eV_per_atom_of_its_element": {"Sc 3d": 0.5, "Ni 3d": 0.95, "Rh 4d": 0.74}}, "structure": {"cell": {"a": 4.832, "c": 12.543}, "sites": [["Sc", "6c", 0, 0, 0.3781], ["Ni", "9d", 0.5, 0, 0.5], ["Rh", "3a", 0, 0, 0]], "relaxed_in": "r²SCAN", "starting_structure": "a calculated one from the Alexandria database"}, "ground_state": {"method": "r²SCAN", "program": "our DFT code", "energy_above_hull_meV_per_atom": 52, "magnetic_order": "none"}, "notes_on_the_results": {"notes": ["Within 1.5 eV of the Fermi level the density of states, per eV and atom and averaged over about 0.1 eV, is highest (2.73) at −1.15 eV. It stays above half of that from −1.43 to −0.68 eV. Within 1.5 eV of the Fermi level it is lowest (0.50) at +0.85 eV."]}, "run_times": {"this_property": ["Our DFT code, r²SCAN single point with density of states (6 atoms, 9×9×9 k-mesh, 17×17×17 k-mesh for the density of states): 13 s on 16 vCPUs (AMD EPYC)."]}}